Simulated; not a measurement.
{"film": "amorphous In–Ga oxide (In:Ga = 1:1)", "defect": "an oxygen vacancy", "method": "Plane-wave PAW DFT in VASP 6.6.1, with the potentials In_d, Ga_d_GW, Zn, O and H, at 450 eV, in a periodic amorphous cell of about 72 metal atoms, made self-consistent at the one k-point (¼, ¼, ¼). Each run begins with a rough one in PBEsol, which in a charged cell gives a BRMIX warning, as it starts from neutral atoms. Every run is a single point at a structure that r²SCAN relaxed in our DFT code, in a cell that a learned potential had quenched. A defect's structure is a minimum from a search about one site. It needn't be the lowest there, nor its charge the stable one. The cell has one defect for about 100 O, and a uniform background cancels any charge. Its O are matched to the perfect film's by the least movement, which also names any vacant site, and a distance from the defect is from the nearest of that site and its H. r²SCAN and LAK are meta-GGAs, and HSE06 is a screened hybrid. A hyperfine coupling, as ESR or ENDOR sees it, is between the cell's one unpaired electron and a nucleus, with the atoms at rest, scalar relativity and no spin–orbit coupling. It has an isotropic (Fermi contact) part and a dipolar one, and its principal values include both. The core's polarisation is included for O, and left out for the metals. The nuclear g-factors are 5.586 for ¹H, −0.758 for ¹⁷O, 1.231 for ¹¹⁵In, 1.344 for ⁶⁹Ga and 0.350 for ⁶⁷Zn, from PySCF's table. An atom's spin is that within its own sphere, so the atoms' spins add up to less than one, and H's small sphere holds only about 37% of a neutral H atom's. The spread is the share of the atoms over which the spin lies, by the participation ratio of their spins' sizes. The pattern's standard deviation is that in field of all the ESR lines together, resolved splittings included, from the couplings of all the cell's In, Ga and H, taken as those isotopes, over all directions, at a g of 2 and in a much greater field. It isn't one line's width, and where one nucleus gives most of it, ESR may see separate lines. In, Ga and Zn count as bonded to O within 2.65, 2.35 and 2.5 Å, and to H within 2.45, 2.2 and 2.25, and H to O within 1.3.", "film's_making": "The film is modelled by 8 cubic, periodic and stoichiometric cells of 180 atoms, with no surface and no hydrogen of their own. A learned potential cooled each from a melt, at 10 K/ps from 1,900 to 700 K, at no pressure. r²SCAN relaxed the cells to zero pressure, though a cube keeps a shear stress of about 1 GPa, and aged them: it put a vacancy (neutral, and +2) or a proton at each O, or a hydride beside each metal atom, relaxed, undid that and relaxed again, and kept any form that was over 0.04 eV lower with no O–O or metal–metal bond. A wider search can still find lower ones. A sputtered or ALD film isn't made so, and its structure may differ.", "known_errors": "Such a form is almost never the stable one, and many sites have none. Of about 2,100, 99% lay over the mean of the two neighbouring charges in HSE06, and a neutral H atom by 1.7 to 3.2 eV. In eight small radicals in r²SCAN, each element's largest principal values were on average within 3% of those of PySCF with all electrons. In another, whose spin lies in a p orbital of O, r²SCAN's isotropic part there was 50% too large, and HSE06's 4%. At a Zn with spin in its d shell, the core's term that is left out can exceed the isotropic coupling. In six defects' cells in r²SCAN, four k-points moved the largest isotropic coupling by at most 3%, though in three the gap closed, so a larger cell, which wasn't tried, might not hold the electron so. LAK's and HSE06's values are at r²SCAN's structure, and would differ at their own. No second code has repeated a film.", "lab_check": "Against the largest principal values at ten nuclei, of interstitial Zn in ZnSe, H in CaF₂, muonium in MgO and the radicals ZnH, GaO and InO, HSE06's median miss was 5%, with eight within 30%, which passes our bars of 15% and three quarters. r²SCAN's was 5%, and LAK's 6%. But the only Ga and In among them, in GaO and InO, were 46 and 68% too small in HSE06, 30 and 44% in r²SCAN, and 10 and 12% in LAK. We found no measured coupling of a vacancy, or in a film.", "series": "Hyperfine couplings: oxygen vacancies in amorphous In–Ga oxide (In:Ga = 1:1)", "cell": {"name": "cell 1, site 163", "atoms_with_no_defect": "In36 Ga36 O108", "side_Å": 13.14, "film's_density_g/cm³": 6.02}, "charge": "+1", "metals_about_the_vacant_site_in_the_perfect_film": "Ga3", "atoms_within_4_Å_of_the_defect_or_described_below,_by_their_numbers_in_this_cell,_xyz_in_Å": "the vacant site: 0.00 0.00 0.00; Ga 53: -1.01 0.47 -1.37; Ga 46: 1.57 -1.84 -0.61; O 150: 2.47 -0.32 0.15; O 109: 0.44 0.52 -2.49; Ga 42: 0.66 2.24 1.26; O 153: 0.94 -2.42 1.04; O 96: 0.08 -2.32 -1.58; In 3: 1.91 -0.89 2.12; O 165: 1.34 2.66 -0.39; O 136: -1.17 2.20 1.72; O 169: 1.37 1.08 2.50; O 110: -1.73 2.21 -1.20; O 166: -2.39 -0.64 -1.85; O 75: -1.76 -1.40 2.19; Ga 48: 1.48 2.01 -2.11; In 7: -2.04 0.61 2.69; In 8: -3.40 -1.24 -0.11; O 144: -3.49 0.66 0.89; In 27: 0.20 0.35 -4.65; Ga 39: -2.91 -0.70 -3.65; In 11: 4.47 -0.68 -0.51", "about_this_form": ["In r²SCAN this form's highest filled level lies over the conduction edge or within 0.6 eV of it, so in a larger cell the band may take its electrons."], "electrons": "one more than O²⁻, OH⁻, H⁻ and H₂ need", "spin's_spread": {"r²SCAN": 0.039, "LAK": 0.036, "HSE06": 0.031}, "atom_with_the_most_spin_in_its_sphere": {"r²SCAN": "Ga 53", "LAK": "Ga 53", "HSE06": "Ga 53"}, "nuclei,_which_are_any_H_and_the_atoms_with_the_most_spin_or_contact_density": [{"nucleus": "⁶⁹Ga of atom 53", "neighbours": "O at 1.83, 1.84 and 1.89 Å; nearest metal Ga at 3.02 Å", "from_the_defect_Å": 1.77, "in_the_perfect_film": "O at 1.82, 1.83, 1.84 and 1.89 Å; nearest metal Ga at 2.99 Å", "moved_from_there_Å": 0.12, "spin_in_s,_p_and_d": {"r²SCAN": "0.111 0.098 0.005", "LAK": "0.119 0.100 0.004", "HSE06": "0.118 0.101 0.008"}, "isotropic_coupling_MHz": {"r²SCAN": 2186, "LAK": 2364, "HSE06": 2289}, "principal_values_MHz": {"r²SCAN": [2123, 2124, 2311], "LAK": [2294, 2295, 2502], "HSE06": [2223, 2224, 2421]}}, {"nucleus": "¹⁷O of atom 110", "neighbours_(and_how_many_O_each_metal_has)": "Ga at 1.89 Å (3 O), Ga at 1.93 Å (5 O), Ga at 1.94 Å (4 O)", "from_the_defect_Å": 3.05, "in_the_perfect_film": "Ga at 1.89 Å (4 O), Ga at 1.93 Å (5 O), Ga at 1.94 Å (4 O)", "moved_from_there_Å": 0.05, "spin_in_s,_p_and_d": {"r²SCAN": "0.008 0.034 0.000", "LAK": "0.008 0.038 0.000", "HSE06": "0.008 0.034 0.000"}, "isotropic_coupling_MHz": {"r²SCAN": -71.2, "LAK": -73.6, "HSE06": -76.3}, "principal_values_MHz": {"r²SCAN": [-64.0, -64.2, -85.5], "LAK": [-66.1, -66.3, -88.5], "HSE06": [-68.7, -69.1, -91.2]}}, {"nucleus": "¹⁷O of atom 166", "neighbours_(and_how_many_O_each_metal_has)": "Ga at 1.84 Å (3 O), Ga at 1.88 Å (4 O), In at 2.10 Å (5 O)", "from_the_defect_Å": 3.09, "in_the_perfect_film": "Ga at 1.82 Å (4 O), Ga at 1.87 Å (4 O), In at 2.11 Å (5 O)", "moved_from_there_Å": 0.04, "spin_in_s,_p_and_d": {"r²SCAN": "0.009 0.032 0.000", "LAK": "0.009 0.036 0.000", "HSE06": "0.010 0.032 0.000"}, "isotropic_coupling_MHz": {"r²SCAN": -83, "LAK": -85, "HSE06": -91}, "principal_values_MHz": {"r²SCAN": [-76, -77, -97], "LAK": [-78, -78, -99], "HSE06": [-83, -84, -105]}}, {"nucleus": "⁶⁹Ga of atom 39", "neighbours": "O at 1.84, 1.88, 1.88 and 1.90 Å; nearest metal Ga at 3.07 Å", "from_the_defect_Å": 4.72, "in_the_perfect_film": "O at 1.84, 1.87, 1.87 and 1.90 Å; nearest metal Ga at 3.07 Å", "moved_from_there_Å": 0.02, "spin_in_s,_p_and_d": {"r²SCAN": "0.008 0.004 0.001", "LAK": "0.008 0.005 0.001", "HSE06": "0.008 0.005 0.001"}, "isotropic_coupling_MHz": {"r²SCAN": 158, "LAK": 149, "HSE06": 151}, "principal_values_MHz": {"r²SCAN": [155, 155, 165], "LAK": [146, 146, 157], "HSE06": [148, 148, 158]}}, {"nucleus": "¹¹⁵In of atom 27", "neighbours": "O at 2.05, 2.09, 2.12, 2.18 and 2.19 Å; nearest metal Ga at 3.12 Å", "from_the_defect_Å": 4.66, "in_the_perfect_film": "O at 2.06, 2.11, 2.12, 2.13 and 2.17 Å; nearest metal Ga at 3.10 Å", "moved_from_there_Å": 0.09, "spin_in_s,_p_and_d": {"r²SCAN": "0.006 0.002 0.001", "LAK": "0.006 0.002 0.001", "HSE06": "0.006 0.002 0.001"}, "isotropic_coupling_MHz": {"r²SCAN": 190, "LAK": 161, "HSE06": 173}, "principal_values_MHz": {"r²SCAN": [187, 187, 196], "LAK": [158, 158, 168], "HSE06": [170, 170, 180]}}, {"nucleus": "¹¹⁵In of atom 11", "neighbours": "O at 2.13, 2.13, 2.21, 2.21 and 2.30 Å; nearest metal Ga at 3.12 Å", "from_the_defect_Å": 4.55, "in_the_perfect_film": "O at 2.07, 2.12, 2.19, 2.24 and 2.32 Å; nearest metal Ga at 3.21 Å", "moved_from_there_Å": 0.03, "spin_in_s,_p_and_d": {"r²SCAN": "0.005 0.001 0.000", "LAK": "0.004 0.001 0.000", "HSE06": "0.004 0.001 0.000"}, "isotropic_coupling_MHz": {"r²SCAN": 142, "LAK": 116, "HSE06": 119}, "principal_values_MHz": {"r²SCAN": [141, 141, 144], "LAK": [115, 115, 118], "HSE06": [119, 119, 121]}}], "ESR_pattern's_standard_deviation_mT": {"whole": {"r²SCAN": 95.8, "LAK": 99.6, "HSE06": 97.6}, "without_the_nucleus_that_adds_most": {"r²SCAN": 39.2, "LAK": 31.5, "HSE06": 34.0}}, "run_times": ["r²SCAN single point with spin, and hyperfine couplings, in VASP (179 atoms): 1,923 s on 16 vCPUs (AMD EPYC).", "LAK single point with spin, and hyperfine couplings, in VASP (179 atoms): 2,988 s on 16 vCPUs (AMD EPYC).", "HSE06 single point with spin, and hyperfine couplings, in VASP (179 atoms): 5,009 s on 32 vCPUs (AMD EPYC)."]}